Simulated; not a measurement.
{"material": "amorphous SiSnO₄ on GaN", "family": "amorphous insulators on GaN and silicon carbide", "design": {"channel": "GaN", "host": "Sn", "guest": "Si", "share": 0.5, "nitrogen": 0}, "what": "one cell of amorphous SiSnO₄", "formula": "Sn19O76Si19", "method": "Quenched from the melt with the learned potential PET-MAD, which also gave the vibrations, and relaxed with its cell in r²SCAN (our DFT code). The gap with vibrations is from one snapshot, so its difference from the gap at rest is noisy. A gap is at Γ. It passes over one filled level for every 20 anions, and up to as many empty ones that are spread over fewer than ten atoms. The optical permittivity is from r²SCAN in VASP.", "check_against_measurements": {"summary": "Barriers for holes were compared with 18 photoemission values from three groups, mostly of simple oxides on GaN. A change of insulator within one group's values was 0.63 eV off, against 1.03 eV for predicting no change, but among the metal oxides alone it was hardly better than predicting no change. Barriers for electrons failed the same check (1.6 eV off, no better than no change), and oxynitrides, the interface's own dipole and the other properties are unchecked.", "properties": {"barrier for holes": {"bar": "missed, with an error in a change of 0.63 eV, where 0.5 was allowed and predicting no change gives 1.03", "least_change_taken_as_resolved": "0.65 eV"}}, "failed": {"barrier for electrons": "an error in a change of 1.63 eV, against a bar of 0.50 and 1.60 for predicting no change"}}, "caveats": ["The hybrid's gaps of these glasses can miss those of real films by about 2 eV either way. Silica's is 9.9 eV against a measured 8.9 (Afanas'ev and Stesmans, 2000), and MgO's barriers on GaN are 2.3 eV for holes and 0.1 for electrons, against a measured 1.2 and 2.8 (Supardan and colleagues, 2019)."], "caution": "Some of these results are doubtful; see the notes after them.", "quench_ps": 14.7, "partly_crystallised": false, "density_g_cm3": 3.651, "optical_permittivity_zz": 2.668, "gap_ev": {"r2scan": 2.812, "hse06": 3.9, "dielectric_dependent_pbe0": 5.897, "dielectric_dependent_pbe0_with_vibrations": 5.685}, "cations": {"Si": {"anions_around": 4.0, "median_bond_angstrom": 1.623}, "Sn": {"anions_around": 4.789, "median_bond_angstrom": 1.971}}, "largest_force_left_ev_angstrom": 0.031, "structure_from_learned_potential": {"lattice_angstrom": [[12.225, 0.0, 0.0], [0.0, 12.225, 0.0], [0.0, 0.0, 12.225]], "sites_fractional": [["O", 0.5861, 0.9076, 0.2767], ["O", 0.5307, 0.239, 0.5495], ["O", 0.2035, 0.4981, 0.8405], ["Sn", 0.4491, 0.2616, 0.411], ["Si", 0.9962, 0.1364, 0.0794], ["O", 0.6908, 0.9049, 0.7583], ["O", 0.0428, 0.4934, 0.0566], ["Sn", 0.3723, 0.7878, 0.0002], ["Si", 0.3443, 0.4663, 0.3424], ["O", 0.01, 0.128, 0.217], ["Si", 0.3183, 0.5619, 0.8721], ["O", 0.1622, 0.0432, 0.4772], ["O", 0.4274, 0.0584, 0.8654], ["Si", 0.8623, 0.7514, 0.2852], ["Si", 0.1982, 0.0747, 0.7146], ["Si", 0.1971, 0.1715, 0.5019], ["Sn", 0.6183, 0.0485, 0.3376], ["O", 0.3373, 0.8034, 0.6273], ["Si", 0.6011, 0.5419, 0.6938], ["O", 0.7669, 0.3241, 0.9453], ["O", 0.704, 0.5048, 0.623], ["O", 0.6134, 0.8165, 0.4694], ["Sn", 0.1067, 0.3808, 0.9612], ["Sn", 0.2426, 0.9032, 0.405], ["O", 0.3572, 0.5993, 0.5543], ["O", 0.7382, 0.2155, 0.5117], ["O", 0.2994, 0.3995, 0.6336], ["Si", 0.8691, 0.697, 0.521], ["O", 0.9781, 0.7074, 0.5969], ["Sn", 0.1538, 0.4156, 0.6998], ["O", 0.3123, 0.7648, 0.3605], ["O", 0.9152, 0.6418, 0.234], ["O", 0.888, 0.345, 0.5755], ["O", 0.418, 0.4814, 0.8965], ["O", 0.2517, 0.8835, 0.9616], ["Sn", 0.4753, 0.1792, 0.9609], ["Sn", 0.7784, 0.2676, 0.2759], ["O", 0.569, 0.6707, 0.6878], ["O", 0.18, 0.2721, 0.2245], ["O", 0.5257, 0.299, 0.8641], ["O", 0.597, 0.4415, 0.0156], ["O", 0.084, 0.4633, 0.5641], ["O", 0.6664, 0.1201, 0.6903], ["Si", 0.7141, 0.3908, 0.0511], ["O", 0.1988, 0.1155, 0.8393], ["O", 0.3766, 0.9528, 0.484], ["O", 0.0431, 0.2427, 0.0217], ["O", 0.0954, 0.9952, 0.6932], ["O", 0.6232, 0.0873, 0.9463], ["O", 0.5202, 0.7063, 0.3116], ["Sn", 0.5527, 0.9615, 0.8346], ["Sn", 0.045, 0.2795, 0.3076], ["O", 0.4256, 0.4316, 0.4522], ["O", 0.7705, 0.7237, 0.6], ["O", 0.916, 0.1266, 0.5992], ["O", 0.9103, 0.8559, 0.216], ["O", 0.1044, 0.2511, 0.4558], ["O", 0.7903, 0.4886, 0.0947], ["O", 0.3137, 0.1923, 0.4492], ["Si", 0.8717, 0.2252, 0.5231], ["Si", 0.3086, 0.6793, 0.6489], ["O", 0.506, 0.8332, 0.9228], ["Si", 0.383, 0.926, 0.6134], ["O", 0.2274, 0.4605, 0.3985], ["O", 0.7519, 0.1093, 0.2797], ["O", 0.3844, 0.7657, 0.1567], ["O", 0.163, 0.9317, 0.2689], ["O", 0.5163, 0.1672, 0.3038], ["O", 0.0662, 0.0278, 0.0442], ["O", 0.2569, 0.3644, 0.0122], ["O", 0.8948, 0.7723, 0.4135], ["O", 0.8639, 0.576, 0.4673], ["Si", 0.3924, 0.4741, 0.5796], ["Sn", 0.6367, 0.8037, 0.6277], ["Sn", 0.7688, 0.1652, 0.9519], ["Sn", 0.9313, 0.497, 0.171], ["O", 0.0624, 0.3434, 0.807], ["O", 0.7289, 0.7472, 0.2876], ["Si", 0.3933, 0.7075, 0.2741], ["Sn", 0.0135, 0.9786, 0.5556], ["O", 0.0274, 0.4472, 0.3438], ["Si", 0.6323, 0.1558, 0.5666], ["O", 0.3112, 0.011, 0.6825], ["Si", 0.0968, 0.7109, 0.5436], ["O", 0.177, 0.6698, 0.6411], ["O", 0.3648, 0.5747, 0.274], ["O", 0.8545, 0.0893, 0.8424], ["Si", 0.6155, 0.7929, 0.3398], ["O", 0.8817, 0.9153, 0.6284], ["O", 0.3043, 0.6465, 0.9712], ["Si", 0.5385, 0.4274, 0.8975], ["O", 0.7204, 0.3911, 0.3657], ["O", 0.9465, 0.0004, 0.4131], ["O", 0.1068, 0.6328, 0.4366], ["O", 0.6164, 0.0429, 0.4982], ["O", 0.3808, 0.3546, 0.2782], ["O", 0.9191, 0.3333, 0.2071], ["O", 0.8658, 0.1197, 0.0696], ["Sn", 0.007, 0.9704, 0.271], ["O", 0.3487, 0.6348, 0.7646], ["O", 0.5, 0.4676, 0.6494], ["O", 0.3175, 0.1278, 0.0529], ["Sn", 0.2123, 0.0348, 0.9758], ["Sn", 0.8053, 0.0297, 0.7059], ["Si", 0.1066, 0.4997, 0.4383], ["O", 0.9031, 0.2335, 0.3923], ["O", 0.6165, 0.4991, 0.8173], ["O", 0.6959, 0.2928, 0.14], ["Sn", 0.7842, 0.445, 0.5032], ["O", 0.1223, 0.8381, 0.5057], ["O", 0.4663, 0.2668, 0.0931], ["O", 0.193, 0.1851, 0.6361], ["O", 0.5056, 0.9176, 0.6695], ["Sn", 0.3107, 0.2775, 0.1356]]}, "structure_after_r2scan": {"lattice_angstrom": [[12.488, 0.08, 0.353], [0.08, 12.245, 0.084], [0.353, 0.084, 11.923]], "sites_fractional": [["O", 0.5921, 0.9124, 0.2683], ["O", 0.5159, 0.227, 0.5564], ["O", 0.2167, 0.4932, 0.8448], ["Sn", 0.442, 0.2546, 0.4156], ["Si", 0.9971, 0.1437, 0.0886], ["O", 0.6808, 0.9001, 0.7514], ["O", 0.0433, 0.496, 0.0529], ["Sn", 0.3719, 0.7868, 0.0], ["Si", 0.3501, 0.4652, 0.3445], ["O", 0.0012, 0.1369, 0.2276], ["Si", 0.3217, 0.5667, 0.8761], ["O", 0.1617, 0.0406, 0.4751], ["O", 0.4309, 0.0798, 0.8489], ["Si", 0.8669, 0.7533, 0.2825], ["Si", 0.1876, 0.0574, 0.7203], ["Si", 0.191, 0.1669, 0.5064], ["Sn", 0.6212, 0.0491, 0.3365], ["O", 0.3456, 0.7939, 0.6016], ["Si", 0.5884, 0.5431, 0.6763], ["O", 0.7661, 0.3229, 0.9285], ["O", 0.6647, 0.509, 0.5706], ["O", 0.6312, 0.8252, 0.4626], ["Sn", 0.1202, 0.3805, 0.9703], ["Sn", 0.2478, 0.9077, 0.3997], ["O", 0.3427, 0.5856, 0.5563], ["O", 0.7247, 0.2271, 0.5246], ["O", 0.2986, 0.3804, 0.6333], ["Si", 0.8715, 0.6984, 0.5308], ["O", 0.9782, 0.718, 0.6002], ["Sn", 0.1588, 0.4143, 0.706], ["O", 0.3204, 0.7697, 0.3553], ["O", 0.9146, 0.6372, 0.2363], ["O", 0.8741, 0.3477, 0.5843], ["O", 0.4293, 0.4988, 0.8978], ["O", 0.2497, 0.8838, 0.9897], ["Sn", 0.4793, 0.1872, 0.9545], ["Sn", 0.788, 0.2687, 0.2682], ["O", 0.5536, 0.6711, 0.6735], ["O", 0.1825, 0.2571, 0.2405], ["O", 0.5282, 0.3103, 0.8572], ["O", 0.604, 0.4466, 0.0074], ["O", 0.0886, 0.4664, 0.5751], ["O", 0.6503, 0.1101, 0.6993], ["Si", 0.718, 0.393, 0.0383], ["O", 0.1824, 0.0932, 0.8491], ["O", 0.375, 0.9624, 0.4778], ["O", 0.0723, 0.2315, 0.0262], ["O", 0.0824, 0.9895, 0.6935], ["O", 0.6187, 0.0935, 0.9522], ["O", 0.5301, 0.7108, 0.3184], ["Sn", 0.5454, 0.9728, 0.8182], ["Sn", 0.0435, 0.2799, 0.3197], ["O", 0.4269, 0.4246, 0.4541], ["O", 0.7681, 0.7164, 0.613], ["O", 0.8971, 0.1249, 0.602], ["O", 0.9281, 0.8519, 0.2124], ["O", 0.0937, 0.244, 0.4714], ["O", 0.7945, 0.4881, 0.0784], ["O", 0.3036, 0.1946, 0.4449], ["Si", 0.8563, 0.2291, 0.5317], ["Si", 0.3033, 0.679, 0.6453], ["O", 0.494, 0.846, 0.9109], ["Si", 0.3797, 0.92, 0.607], ["O", 0.2308, 0.4613, 0.3974], ["O", 0.753, 0.114, 0.278], ["O", 0.4144, 0.7576, 0.1504], ["O", 0.1783, 0.9402, 0.2587], ["O", 0.5153, 0.1626, 0.3057], ["O", 0.0591, 0.0216, 0.0709], ["O", 0.2626, 0.3743, 0.0272], ["O", 0.885, 0.7704, 0.4152], ["O", 0.883, 0.574, 0.4874], ["Si", 0.387, 0.4645, 0.5839], ["Sn", 0.6341, 0.8004, 0.6236], ["Sn", 0.7629, 0.1655, 0.9572], ["Sn", 0.9231, 0.4983, 0.163], ["O", 0.0706, 0.3425, 0.8199], ["O", 0.737, 0.7546, 0.2728], ["Si", 0.4091, 0.7076, 0.2755], ["Sn", 0.0113, 0.9736, 0.5519], ["O", 0.032, 0.4428, 0.3568], ["Si", 0.6232, 0.1547, 0.5732], ["O", 0.297, 0.9855, 0.6905], ["Si", 0.0972, 0.7135, 0.5443], ["O", 0.1739, 0.6798, 0.6447], ["O", 0.3822, 0.5756, 0.2816], ["O", 0.8386, 0.0737, 0.8474], ["Si", 0.6243, 0.7976, 0.3317], ["O", 0.8776, 0.9114, 0.6249], ["O", 0.2986, 0.6488, 0.9791], ["Si", 0.545, 0.4367, 0.89], ["O", 0.7463, 0.4063, 0.3473], ["O", 0.9572, 0.9947, 0.4047], ["O", 0.1095, 0.632, 0.4385], ["O", 0.6255, 0.0439, 0.5], ["O", 0.382, 0.3527, 0.2786], ["O", 0.9294, 0.3375, 0.2046], ["O", 0.8722, 0.1413, 0.0668], ["Sn", 0.0227, 0.9693, 0.2558], ["O", 0.3412, 0.6471, 0.7668], ["O", 0.4825, 0.4683, 0.6633], ["O", 0.3145, 0.1293, 0.0557], ["Sn", 0.2082, 0.0346, 0.996], ["Sn", 0.7957, 0.0229, 0.7055], ["Si", 0.1104, 0.499, 0.4428], ["O", 0.8955, 0.2367, 0.3982], ["O", 0.6241, 0.5014, 0.7978], ["O", 0.7042, 0.2939, 0.1325], ["Sn", 0.791, 0.4507, 0.4945], ["O", 0.1235, 0.8382, 0.498], ["O", 0.464, 0.2651, 0.0937], ["O", 0.1934, 0.1703, 0.6435], ["O", 0.4982, 0.9157, 0.6613], ["Sn", 0.3105, 0.2742, 0.1438]]}, "notes_on_the_results": {"known_limit": "Against 12 measured cases on GaN and SiC, ten of this method's conduction edges were within about 0.8 eV, as often high as low. MgO's was about 3 eV too low, and that of an oxide of Al and Ti 1.5 eV too high. So a change in the barrier for electrons between insulators was no better than predicting none. "}, "run_times": ["r²SCAN and HSE06 on the channel's crystal in our DFT code (4 atoms): 11 s on 16 vCPUs (Intel Xeon).", "melt, quench and vibrations of the glass with PET-MAD, 6 runs (114 atoms): 2,376 to 2,597 s each on 4 vCPUs (AMD EPYC).", "r²SCAN relaxation of the glass in our DFT code, 6 runs (114 atoms): 171 to 1,532 s each on 16 vCPUs (AMD EPYC, Intel Xeon).", "levels of the glass in our DFT code, once with HSE06 and twice with dielectric-dependent PBE0, 6 runs (114 atoms): 334 to 746 s each on 16 vCPUs (AMD EPYC, Intel Xeon).", "melt and quench of the insulator on the channel with PET-MAD, 10 runs (297 atoms): 1,121 to 2,163 s each on 16 vCPUs (AMD EPYC, Intel Xeon).", "r²SCAN relaxation of the stack in our DFT code, 10 runs (387 atoms): 401 to 1,126 s each on 16 vCPUs (AMD EPYC, Intel Xeon)."]}